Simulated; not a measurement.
{"material": "Fd-3m TiW(100) [bcc (100)] on P4₂/mnm CoGa₃(100)", "family": "joints between two conductors", "design": {"substrate": "CoGa3", "film": "TiW", "fit": 1}, "method": "One abrupt interface between two stoichiometric slabs in vacuum, at 0 K, with the film strained to the substrate. Indices are on the axes of each space group's standard setting. Each crystal was relaxed beforehand in r²SCAN+rVV10 in VASP. The learned potential PET-MAD ranked its faces and endings, and with D3 chose the arrangement, and but for magnetic metals and some other magnets set the film's thinning and inner displacements and each slab's far face, which DFT holds as they are. r²SCAN+rVV10 in our DFT code (PAW, 480 eV, dipole correction) relaxed up to 6 Å on each side of the interface, and the same atoms of each slab alone, for up to three pairs of endings. The values are those of the pair with the highest work of separation less the cost of its two cuts, which is the potential's less what the bare slabs gain in DFT.", "check_against_measurements": {"summary": "The works were compared with published values for 30 pairs. The 6 pairs of solid elements, whose values rest on estimated surface energies, were 0.27 J/m² off (root mean square), but the 24 of a metal on a carbide, nitride or boride, mostly measured as liquid drops and then raised by 28% (the median by which the solid metals' calculated surface energies exceed their liquids' measured surface tensions), were 1.3 J/m² too high on average, and their differences hardly beat predicting none (1.15 against 1.26 J/m²). The work functions of 41 faces, nearly all of elements, were 0.31 eV off, and 0.11 eV too low on average. Works between other compounds, and the distance, are unchecked. About a fifth of the library was added after this comparison: most of its magnets, ordered alloys and semimetals, every crystal of over 24 atoms, and those with Pr, Nd or a noble gas.", "properties": {"work of separation": {"bar": "missed, with an error in a change of 1.18 J/m², against a bar of 0.45 and 1.44 for predicting no change", "least_change_taken_as_resolved": "1.45 J/m²"}, "contact potential": {"bar": "missed, with an error in a change of 0.41 eV, against a bar of 0.30 and 0.82 for predicting no change", "least_change_taken_as_resolved": "0.45 eV"}}}, "warnings": ["TiW is a small ordered cell, which stands for a crystal whose mixed atoms are usually disordered.", "Nothing tests how far the two crystals would react in time, or whether this interface could be grown. Other faces, endings or oxygen contents can give very different values."], "caution": "Some of these results are doubtful; see the notes after them.", "substrate": {"formula": "CoGa3", "space_group": "P4_2/mnm", "lattice_lengths_A": [6.161, 6.161, 6.355], "face": "(100)", "cells_in_the_ending": 1, "outer_planes_before_relaxing": "Ga₂, CoGa₂ at 0.9 Å, CoGa₂ at 2.1 Å", "on_the_relaxed_bare_face": "each element's outermost atom lies at a depth of 0.0 Å for Ga and 1.1 Å for Co", "bare_work_function_eV": 3.8}, "film": {"formula": "TiW", "space_group": "Fd-3m", "lattice_lengths_A": [6.341, 6.341, 6.341], "face": "(100)", "cells_in_the_ending": 1, "outer_planes_before_relaxing": "TiW, TiW at 1.6 Å", "on_the_relaxed_bare_face": "each element's outermost atom lies at a depth of 0.0 Å for Ti and 0.2 Å for W", "note": "The lattice lengths are the unstrained crystal's, and the bare levels the strained film's.", "bare_work_function_eV": 3.93}, "fit": "2 cells of TiW(100) on 1 of CoGa₃(100), with [010] along [010], in 39.2 Å² and 64 atoms; the film is strained by +0.2% and −2.8% in the plane and +1.8% along its normal", "values": {"work_of_separation_J_per_m2": 3.9, "shortest_distance_across_A": 2.34, "contact_potential_eV": 0.13}, "standard_errors": {}, "definitions": {"work_of_separation_J_per_m2": "The energy to part the interface into two relaxed slabs, with the film still strained.", "shortest_distance_across_A": "The shortest distance between an atom of the substrate and one of the film.", "contact_potential_eV": "The film's work function less the substrate's, on the bare faces that join."}, "search": ["the learned potential PET-MAD, with D3's dispersion, relaxed 30 placings of 3 pairs of endings, and has a work of separation of 4.12 J/m² for this one", "CoGa₃ ends, before relaxing and in one cell of its face, in Ga₂, CoGa₂ at 0.9 Å, CoGa₂ at 2.1 Å", "TiW ends, before relaxing and in one cell of its face, in TiW, TiW at 1.6 Å", "TiW's indices are on its ordered cell's axes, and its (100) is the (100) face of its parent bcc"], "other_endings": ["in the same DFT with CoGa₃ ending in CoGa₂, CoGa₂ at 1.2 Å, Ga₂ at 2.1 Å, which ranks 0.33 J/m² behind: contact potential −0.27 eV and work of separation 3.59 J/m², with a bare work function of 4.20 eV for CoGa₃ and W–Co nearest across (its joined cell's furthest atom, of Ga, moved 0.48 Å)", "in the same DFT with CoGa₃ ending in Ga, CoGa₂ at 0.9 Å, CoGa₂ at 2.1 Å (the cut goes through a plane of Ga₂, and leaves it partly filled, with Ga), which ranks 0.38 J/m² behind: contact potential −0.61 eV and work of separation 3.57 J/m², with a bare work function of 4.54 eV for CoGa₃ and W–Co nearest across (its joined cell's furthest atom, of Ga, moved 1.32 Å; less sure, for a rearranged joined cell and a rearranged bare slab)"], "bonding": "shortest distance across 2.34 Å (Ti–Co, the film's atom first); contacts within 1.17 times their covalent radii and 0.7 Å of both atoms' shortest: Ti–Co 5.1 per nm² at 2.34–3.23 Å, Ti–Ga 23.0 per nm² at 2.60–2.97 Å, W–Ga 23.0 per nm² at 2.70–2.98 Å", "structure": {"cell_A": [[6.161, 0.0, 0.0], [0.0, 6.355, 0.0], [0.0, 0.0, 38.4]], "symbols": "Ga Ga Co Co Ga Ga Ga Ga Ga Ga Co Co Ga Ga Ga Ga Ga Ga Co Co Ga Ga Ga Ga Ga Ga Co Co Ga Ga Ga Ga Ti W Ti W Ti W Ti W Ti W Ti W Ti W Ti W Ti W Ti W Ti W Ti W Ti W Ti W Ti W Ti W", "substrate_atoms": 32, "positions_from_the_learned_potential_A": [[0.93, 1.57, 7.23], [0.93, 4.78, 7.22], [5.42, 0.0, 7.33], [2.09, 3.18, 8.44], [3.89, 4.69, 7.98], [3.9, 1.67, 7.98], [6.08, 3.18, 9.32], [6.08, 6.35, 9.42], [2.18, 1.61, 10.26], [2.19, 4.74, 10.26], [4.01, 3.18, 10.31], [0.97, 0.0, 11.48], [5.2, 4.82, 11.47], [5.2, 1.54, 11.48], [3.08, 0.0, 12.42], [3.08, 3.18, 12.42], [0.91, 1.55, 13.36], [0.91, 4.81, 13.36], [5.2, 0.0, 13.39], [2.12, 3.18, 14.52], [4.17, 4.57, 14.53], [4.18, 1.79, 14.52], [0.04, 3.16, 15.7], [5.95, 0.01, 15.58], [2.21, 1.47, 16.1], [2.18, 4.88, 16.09], [4.05, 3.18, 16.65], [1.08, 0.02, 17.47], [5.54, 4.75, 18.01], [5.57, 1.65, 18.12], [2.69, 4.77, 18.52], [2.69, 1.63, 18.53], [2.61, 1.63, 31.18], [5.7, 1.62, 30.92], [4.15, 0.03, 29.55], [4.16, 3.21, 29.53], [5.69, 1.62, 27.94], [2.62, 1.62, 27.91], [4.16, 3.21, 26.31], [4.16, 0.04, 26.31], [2.62, 1.62, 24.71], [5.7, 1.62, 24.71], [4.14, 0.04, 23.08], [4.15, 3.21, 23.11], [5.7, 1.63, 21.53], [2.62, 1.62, 21.44], [4.3, 3.22, 19.83], [4.23, 6.35, 20.06], [5.69, 4.81, 31.18], [2.62, 4.8, 30.92], [1.07, 3.21, 29.55], [1.08, 0.03, 29.53], [2.61, 4.8, 27.94], [5.7, 4.8, 27.91], [1.08, 0.04, 26.31], [1.08, 3.21, 26.31], [5.7, 4.8, 24.72], [2.62, 4.8, 24.71], [1.1, 3.21, 23.08], [1.09, 0.03, 23.1], [2.62, 4.79, 21.44], [5.7, 4.79, 21.56], [0.94, 0.01, 19.83], [1.0, 3.23, 20.02]], "relaxed_positions_A": [[0.93, 1.57, 7.23], [0.93, 4.78, 7.22], [5.42, 0.0, 7.33], [2.09, 3.18, 8.44], [3.89, 4.69, 7.98], [3.9, 1.67, 7.98], [6.08, 3.18, 9.32], [6.08, 6.35, 9.42], [2.18, 1.61, 10.26], [2.19, 4.74, 10.26], [4.01, 3.18, 10.31], [0.97, 0.0, 11.48], [5.2, 4.82, 11.47], [5.2, 1.54, 11.48], [3.08, 0.0, 12.42], [3.08, 3.18, 12.42], [0.91, 1.54, 13.38], [0.91, 4.82, 13.38], [5.2, -0.0, 13.38], [2.12, 3.18, 14.52], [4.18, 4.56, 14.55], [4.18, 1.8, 14.54], [0.06, 3.15, 15.73], [5.9, 0.01, 15.63], [2.21, 1.45, 16.09], [2.18, 4.91, 16.08], [4.05, 3.18, 16.68], [1.06, 0.01, 17.49], [5.53, 4.72, 18.05], [5.58, 1.68, 18.17], [2.74, 4.78, 18.51], [2.73, 1.62, 18.53], [2.64, 1.63, 31.21], [5.73, 1.61, 30.95], [4.18, 0.03, 29.58], [4.19, 3.21, 29.57], [5.72, 1.62, 27.98], [2.65, 1.62, 27.94], [4.19, 3.21, 26.35], [4.19, 0.03, 26.35], [2.65, 1.62, 24.74], [5.73, 1.62, 24.75], [4.17, 0.04, 23.09], [4.17, 3.2, 23.11], [5.74, 1.63, 21.54], [2.65, 1.62, 21.49], [4.29, 3.22, 19.9], [4.26, 6.36, 20.08], [5.72, 4.81, 31.21], [2.65, 4.79, 30.95], [1.1, 3.21, 29.58], [1.11, 0.03, 29.57], [2.64, 4.8, 27.98], [5.73, 4.8, 27.94], [1.11, 0.03, 26.35], [1.11, 3.21, 26.35], [5.73, 4.8, 24.74], [2.65, 4.8, 24.74], [1.12, 3.2, 23.09], [1.12, 0.04, 23.12], [2.65, 4.8, 21.48], [5.73, 4.79, 21.58], [0.96, 0.0, 19.83], [1.04, 3.24, 20.03]], "largest_force_eV_per_A": 0.027}, "notes_on_the_results": {"warnings": ["The joined cell has rearranged, moving an atom of Ga in CoGa₃ by 1.6 Å, and another search could end elsewhere.", "Alone, the slab of CoGa₃ has rearranged, moving an atom of Ga by 2.6 Å. Its bare levels are that slab's, and the work is measured against it."]}, "run_times": ["structure search with the learned potential PET-MAD and D3 (64 atoms): 187 s on 16 vCPUs (AMD EPYC).", "r²SCAN+rVV10 relaxation of a slab in our DFT code, 7 runs (32 to 64 atoms): 63 to 232 s each on 16 vCPUs (AMD EPYC, Intel Xeon).", "r²SCAN+rVV10 single point of a slab in our DFT code, 7 runs (32 to 64 atoms): 44 to 228 s each on 16 vCPUs (AMD EPYC)."]}